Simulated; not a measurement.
{"series": "Capture at the levels of Ba_Zr in monoclinic ZrO₂", "what_changes": "the charge", "about": "These values are gathered from the members' own records, and the series may have further members that aren't given here. A pair of members is compared in the methods that have both. The methods disagree on it if two put it in opposite orders, each by more than any stated margin, and it's otherwise too close to tell if one is within that margin. Signs are counted likewise. A percentage is null where the mean size is within the margin. Agreement between methods doesn't show that they're right.", "quantities": [{"quantity": "the level above the valence band, in eV", "methods_and_checks": ["DFT, in supercells of 120 to 224 sites, with the screened hybrid HSE06, r²SCAN with 1/ε∞ of exact exchange (DD-r²SCAN), the middle-range hybrid HISS and plain r²SCAN. Each has its own band edges and its own curves, along the line between the two charges' minima. A small v is a vacancy. HSE06's levels passed their lab check, missing 55 measured ones, mostly in Si, Ge and GaN, by 0.13 eV on average (10% of the gap), while HISS's and r²SCAN's failed it. HSE06's differences within a host missed by 0.14 eV, nearly their own mean size, its only three in oxides were about 0.4 eV too shallow, and no gate oxide or silicon nitride was checked."], "members": [{"member": "(+2/+1)", "note": "Its own record has further notes. Its +2 is a form that was reached from a neighbouring charge, 0.19 eV (4% of the gap) under the search's, and other members may have such a form uncounted. It's outside the gap in r²SCAN. The search for starts, in HSE06 or r²SCAN, met a state well under its own lowest Ba_Zr(+2), at this charge or another, in which the host had rearranged further or another defect had formed. That state wasn't taken as a start. The search for starts, in HSE06 or r²SCAN, met a state well under its own lowest Ba_Zr(+1), at this charge or another, in which the host had rearranged further or another defect had formed. That state wasn't taken as a start.", "HSE06": 0.57, "DD-r²SCAN": 0.96, "HISS": 1.05, "r²SCAN": -0.07}, {"member": "(+1/0)", "note": "Its own record has further notes. The search for starts, in HSE06 or r²SCAN, met a state well under its own lowest Ba_Zr(+1), at this charge or another, in which the host had rearranged further or another defect had formed. That state wasn't taken as a start.", "HSE06": 0.73, "DD-r²SCAN": 1.14, "HISS": 1.21, "r²SCAN": 0.16}, {"member": "(0/-1)", "note": "-1 is never the stable charge. Its own record has further notes.", "HSE06": 1.76, "DD-r²SCAN": 1.98, "HISS": 2.35, "r²SCAN": 0.8}, {"member": "(-1/-2)", "note": "-1 is never the stable charge.", "HSE06": 1.48, "HISS": 1.94}]}, {"quantity": "the mean of the two charges' relaxation energies, in eV", "methods_and_checks": ["DFT, in supercells of 120 to 224 sites, with the screened hybrid HSE06, r²SCAN with 1/ε∞ of exact exchange (DD-r²SCAN), the middle-range hybrid HISS and plain r²SCAN. Each has its own band edges and its own curves, along the line between the two charges' minima. A small v is a vacancy. These missed their lab check: 20 in HSE06, mostly in GaN, were too large by 0.17 eV on average (53% of their mean), as an offset and not a factor, though changes within a host were good to 28%."], "members": [{"member": "(+2/+1)", "note": "Its own record has further notes. Its +2 is a form that was reached from a neighbouring charge, 0.19 eV (4% of the gap) under the search's, and other members may have such a form uncounted. HSE06's, DD-r²SCAN's, HISS's and r²SCAN's rest on an extended curve.", "HSE06": 1.33, "DD-r²SCAN": 1.35, "HISS": 1.48}, {"member": "(+1/0)", "note": "Its own record has further notes. HSE06's, DD-r²SCAN's and r²SCAN's rest on an extended curve.", "HSE06": 1.28, "DD-r²SCAN": 1.35, "HISS": 1.44}, {"member": "(0/-1)", "note": "-1 is never the stable charge. Its own record has further notes. HSE06's, HISS's and r²SCAN's rest on an extended curve. In r²SCAN the relaxation energy of Ba_Zr(0) is from a calculated point that the curves leave out, where the carrier has partly spread.", "HSE06": 3.11, "DD-r²SCAN": 3.14, "HISS": 3.6}, {"member": "(-1/-2)", "note": "-1 is never the stable charge.", "HSE06": 1.43, "DD-r²SCAN": 1.49, "HISS": 1.62}]}, {"quantity": "the classical barrier to capturing an electron, in eV, where the level is in the gap and the curves give one under 2.5", "methods_and_checks": ["DFT, in supercells of 120 to 224 sites, with the screened hybrid HSE06, r²SCAN with 1/ε∞ of exact exchange (DD-r²SCAN), the middle-range hybrid HISS and plain r²SCAN. Each has its own band edges and its own curves, along the line between the two charges' minima. A small v is a vacancy. These missed their lab check: half of 16 in HSE06 were 0.12 to 2.3 eV where the measured activation energy is under 0.09, so a high one doesn't show that the real capture is slow."], "members": [{"member": "(+2/+1)", "note": "Its own record has further notes. Its +2 is a form that was reached from a neighbouring charge, 0.19 eV (4% of the gap) under the search's, and other members may have such a form uncounted. HSE06's, DD-r²SCAN's and HISS's rest on an extended curve."}, {"member": "(+1/0)", "note": "Its own record has further notes. DD-r²SCAN's and r²SCAN's rest on an extended curve."}, {"member": "(0/-1)", "note": "-1 is never the stable charge. Its own record has further notes. HSE06's, DD-r²SCAN's, HISS's and r²SCAN's rest on an extended curve.", "HSE06": 0.01, "DD-r²SCAN": 0.0, "HISS": 0.02, "r²SCAN": 0.0}, {"member": "(-1/-2)", "note": "-1 is never the stable charge."}]}, {"quantity": "the classical barrier to capturing a hole, in eV, where the level is in the gap and the curves give one under 2.5", "methods_and_checks": ["DFT, in supercells of 120 to 224 sites, with the screened hybrid HSE06, r²SCAN with 1/ε∞ of exact exchange (DD-r²SCAN), the middle-range hybrid HISS and plain r²SCAN. Each has its own band edges and its own curves, along the line between the two charges' minima. A small v is a vacancy. These missed their lab check: half of 16 in HSE06 were 0.12 to 2.3 eV where the measured activation energy is under 0.09, so a high one doesn't show that the real capture is slow."], "members": [{"member": "(+2/+1)", "note": "Its own record has further notes. Its +2 is a form that was reached from a neighbouring charge, 0.19 eV (4% of the gap) under the search's, and other members may have such a form uncounted. HSE06's, DD-r²SCAN's and HISS's rest on an extended curve.", "DD-r²SCAN": 0.02, "HISS": 0.02}, {"member": "(+1/0)", "note": "Its own record has further notes. HSE06's, DD-r²SCAN's and r²SCAN's rest on an extended curve.", "HSE06": 0.04, "DD-r²SCAN": 0.0, "HISS": 0.01}, {"member": "(0/-1)", "note": "-1 is never the stable charge. Its own record has further notes.", "DD-r²SCAN": 0.05, "HISS": 0.06}, {"member": "(-1/-2)", "note": "-1 is never the stable charge. HSE06's, DD-r²SCAN's and HISS's rest on an extended curve.", "HSE06": 0.02, "HISS": 0.06}]}]}